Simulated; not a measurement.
{"formula": "LuPtGe", "space_group": "Pnma", "property": "relaxed structure and formation energy", "method": {"name": "r²SCAN", "program": "dft", "known_error": "On alloys and other crystals with few anions or none in our tests, it missed measured formation enthalpies by 0.05 eV per atom and volumes by 1.5% on average. Its competing phases and elements may have used any of our builds. Put on one zero, their energies agreed within 0.13 meV per atom in nine of ten, but about one magnetic run in fifty ended in another state."}, "notes": ["A learned potential took the relaxation's first steps, and DFT finished it. No distortion of lower symmetry was looked for, except any that an order of spins or orbitals brings, so the crystal may be unstable against one.", "The values with spin–orbit coupling rest on a further run, with no atom moved. All the others leave it out.", "The hull is built from a list of measured and predicted phases of these elements, in the same method. Most of those were relaxed by a learned potential and then loosely by DFT, which in a few left the potential's cell as it was.", "In our tests the cohesive energies of 22 transition metals missed by 0.4 eV per atom on average, and a compound carries its elements' errors in proportion.", "The states at the Fermi level are averaged over about 0.1 eV.", "The formation energy is relative to hcp Lu (ferromagnetic in r²SCAN, unlike the real metal; the moments lower that metal by about 25 meV per Lu atom), fcc Pt and diamond Ge."], "structure": {"cell": {"a": 6.866, "b": 4.295, "c": 7.526}, "sites": [["Lu", "4c", 0.0027, 0.25, 0.2033], ["Pt", "4c", 0.2946, 0.25, 0.9164], ["Ge", "4c", 0.1907, 0.25, 0.5908]], "relaxed_in": "r²SCAN", "before_relaxation": {"source": "a calculated one from the Materials Project", "space_group": "Pnma", "cell": {"a": 6.847, "b": 4.302, "c": 7.505}, "sites": [["Lu", "4c", 0.0027, 0.25, 0.204], ["Pt", "4c", 0.293, 0.25, 0.9159], ["Ge", "4c", 0.1907, 0.25, 0.5891]]}}, "values": {"formation_energy_eV_per_atom": -1.18, "energy_above_hull_meV_per_atom": 0, "cohesive_energy_eV_per_atom": 5.81, "band_gap_eV": 0.0, "states_at_fermi_level_per_eV_per_atom": 0.34, "unenhanced_sommerfeld_coefficient_mJ_per_K2_per_mol_of_atoms": 0.81, "density_g_per_cm3": 13.25, "volume_Å3_per_atom": 18.5, "magnetic_order": "none", "formation_energy_with_spin_orbit_eV_per_atom": -1.172, "band_gap_with_spin_orbit_eV": 0.0, "states_at_fermi_level_with_spin_orbit_per_eV_per_atom": 0.34, "dimensions_of_bonding": 3, "is_polar": false, "nearest_neighbours_Å": {"Pt–Ge": 2.52, "Lu–Pt": 2.95}, "neighbours": {"Lu": "6 Pt at 2.95 to 3.20 Å, 6 Ge at 2.96 to 3.19 Å and 2 Lu at 3.50 Å", "Pt": "4 Ge (2 at 2.52, 1 at 2.55 and 1 at 2.72 Å) and 6 Lu at 2.95 to 3.20 Å", "Ge": "4 Pt (2 at 2.52, 1 at 2.55 and 1 at 2.72 Å) and 6 Lu at 2.96 to 3.19 Å"}, "shortest_distances_of_other_pairs_Å": {"Ge–Ge": 3.65, "Pt–Pt": 3.76}, "lowest_mixture_of_other_formulas": [{"formula": "Lu3Pt2Ge3", "space_group": "Cmcm", "share_of_atoms": 0.667, "formation_energy_eV_per_atom": -1.109, "structure_is_by_analogy": true}, {"formula": "LuPt2Ge", "space_group": "Cmcm", "share_of_atoms": 0.333, "formation_energy_eV_per_atom": -1.081, "structure_is_from": "OQMD"}], "energy_above_that_mixture_meV_per_atom": -81}, "notes_on_the_results": {"notes": ["Another structure of this formula, one built by analogy with a form of LuPdGe, in space group Imm2, is level with the crystal, and has nearly the same volume.", "The relaxed crystal is itself among the listed phases, one from the Materials Project, and the Materials Project or the COD lists a sample in its space group.", "No lower state came from starting with parallel spins."]}, "run_times": {"relaxation_and_ground_state": ["r²SCAN single point, 4 runs (12 atoms): from 14 s (144 k-points, light settings) to 25 s (144 k-points, spin-polarised, light settings) on 4 vCPUs (AMD EPYC), summing to 77 s.", "r²SCAN single point (12 atoms, 400 k-points): 11 s on 16 vCPUs (AMD EPYC).", "r²SCAN relaxation, 2 runs (12 atoms): 15 s (168 k-points, 6 steps) and 20 s (400 k-points, 4 steps) on 16 vCPUs (AMD EPYC).", "r²SCAN single point with band energies (12 atoms, 224 k-points, bands at 198 k-points): 22 s on 16 vCPUs (AMD EPYC).", "r²SCAN single point with density of states (12 atoms, 108 k-points, 864-point k-mesh for the density of states): 14 s on 16 vCPUs (AMD EPYC).", "r²SCAN+SOC single point with density of states (12 atoms, 108 k-points, 864-point k-mesh for the density of states): 64 s on 16 vCPUs (AMD EPYC).", "Together these used 44 vCPU-minutes."]}}